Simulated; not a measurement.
{"formula": "Ag3Mg2RuO6", "space_group": "C2/m", "property": "electric field gradients and quadrupole couplings", "method": {"name": "r²SCAN", "program": "dft", "known_error": "In our tests on 74 crystals, none a known magnet or with a U, 83 quadrupole couplings lay typically 10% from the measured ones, but small ones can be far off, and in four salts with nearly degenerate d orbitals Fe's Mössbauer splittings were mostly 1.6 to 3 times too large."}, "notes": ["The gradients are for atoms at rest. Vzz is the tensor's principal value of largest size. A coupling is the size of eQVzz/h, for the isotope's tabulated quadrupole moment Q (Stone, IAEA, INDC(NDS)-0833, 2021). A site's number counts its element's sites in the structure's order.", "The gradients are those of the magnetic state, whose order, uneven filling of the orbitals or slight distortion can give a site a gradient or an asymmetry that the structure's symmetry forbids. Where it makes a site's atoms differ, the largest is given. An NQR line leaves out the hyperfine field of that order, which would split it.", "The remaining notes are on the crystal's structure and ground state.", "r²SCAN can choose the wrong magnetic order, or give one to a crystal that really has none."], "caution": "The crystal's structure or ground state is in some doubt; see the notes after the results.", "values": {"sites": {"Ag1": {"Vzz_1e21_V_per_m2": 14.9, "asymmetry": 0.28}, "Ag2": {"Vzz_1e21_V_per_m2": 10.9, "asymmetry": 0.33}, "Mg": {"Vzz_1e21_V_per_m2": 0.57, "asymmetry": 0.59, "Vzz_axis": "at 58° to its shortest bond (to O)", "isotope": "25Mg", "quadrupole_coupling_size_MHz": 2.76, "highest_NQR_line_MHz": 0.782}, "Ru": {"Vzz_1e21_V_per_m2": 3.03, "asymmetry": 0.65, "isotope": "101Ru", "quadrupole_coupling_size_MHz": 33.7, "highest_NQR_line_MHz": 9.44}, "O1": {"Vzz_1e21_V_per_m2": 5.66, "asymmetry": 0.36, "isotope": "17O", "quadrupole_coupling_size_MHz": 3.5, "highest_NQR_line_MHz": 1.03}, "O2": {"Vzz_1e21_V_per_m2": 6.64, "asymmetry": 0.53, "isotope": "17O", "quadrupole_coupling_size_MHz": 4.11, "highest_NQR_line_MHz": 1.18}}}, "structure": {"cell": {"a": 5.283, "b": 8.993, "c": 6.422, "beta": 113.26}, "sites": [["Ag", "2a", 0, 0, 0], ["Ag", "4g", 0, 0.3306, 0], ["Mg", "4h", 0, 0.3341, 0.5], ["Ru", "2c", 0, 0, 0.5], ["O", "4i", 0.4003, 0, 0.6832], ["O", "8j", 0.0752, 0.1587, 0.3218]], "relaxed_in": "r²SCAN", "starting_structure": "a calculated one from the Alexandria database"}, "ground_state": {"method": "r²SCAN", "program": "dft", "energy_above_hull_meV_per_atom": 24, "magnetic_order": "antiferromagnetic"}, "notes_on_the_results": {"notes": ["The remaining notes are on the crystal's structure and ground state.", "Started from a learned potential's guess instead, DFT relaxes the crystal into another form, with space group C2/m and 12.48 Å³ per atom, which is 98 meV per atom lower, and which the energy above the hull doesn't count.", "Without a U, the gap in r²SCAN of a compound with moments on an open d shell can be several times too narrow.", "The ground state leaves out spin–orbit coupling, which is strong on Ru, and can change or remove the moments, and with them the order and any gap."]}, "run_times": {"this_property": ["r²SCAN single point with electric field gradients (24 atoms, 147 k-points, spin-polarised): 18 s on 16 vCPUs (AMD EPYC)."]}}